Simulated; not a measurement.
{"formula": "CsMnBr3", "space_group": "P6_3/mmc", "property": "the elastic constants, and the bulk, shear and Young's moduli", "method": {"name": "small strains, starting from the crystal as relaxed in r²SCAN+D3", "program": "our DFT code", "run_in": "r²SCAN+D3", "as_run": ["Our DFT code strained the relaxed crystal, in r²SCAN+D3."], "in_general": "The cell is strained slightly along each independent direction, its atoms are relaxed, and the elastic constants are read from the stresses, in the ground state's own method and magnetic order. The moduli are Hill's means for a dense polycrystal at 0 K. They say how a perfect crystal gives at first, and nothing of when it yields or breaks. Our DFT code, VASP or ABINIT gives the forces and stresses, and our own scripts fit the constants to them. Outside our DFT code they also relax the atoms, and they correct VASP's stress for its cutoff."}, "notes": ["Our DFT code strained the relaxed crystal, in r²SCAN+D3."], "caution": "Some of these results are doubtful; see the notes after them.", "structure": {"cell": {"a": 7.599, "c": 6.415}, "sites": [["Cs", "2c", "1/3", "2/3", 0.25], ["Mn", "2a", 0, 0, 0], ["Br", "6h", 0.8372, 0.6744, 0.25]], "relaxed_in": "r²SCAN+D3", "starting_structure": "a measured one from the Crystallography Open Database"}, "values": {"bulk_modulus_in_GPa": 17, "shear_modulus_in_GPa": 8, "Young's_modulus_in_GPa": 21}, "notes_on_the_results": {"notes": ["Elastic constants in GPa (atoms relaxed under strains of about 1%, x along a and y in the plane of a and b, averaged over magnetic domains): C₁₁ = 31.9, C₁₂ = 10.9, C₁₃ = 6.5, C₃₃ = 44.5, C₄₄ = 4.2.", "A polycrystal, by Hill's mean: bulk modulus 17.3 GPa, shear modulus 8.2 GPa, Young's modulus 21.2 GPa, Poisson's ratio 0.30. The crystal is so anisotropic that the mean is only a rough guide, since Reuss's and Voigt's bounds put the shear modulus between 7.0 and 9.4 GPa."]}, "run_times": {"this_calculation": ["Our DFT code, r²SCAN+D3 relaxation in a fixed cell for the elastic constants, 7 runs (20 atoms, 36 k-points, spin-polarised): from 34 s to 2.4 min (both of those: 4 steps) on 16 vCPUs, summing to 10 min."]}}